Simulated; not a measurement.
{"formula": "ZrC", "space_group": "Fm-3m", "property": "shifts of the vibrations at Γ with pressure", "method": {"name": "harmonic modes at Γ, from force constants by perturbation theory in r²SCAN, in cells with 2% less and more volume, with the shape and atoms relaxed", "program": "The DFT code, with our own scripts for the modes and their slopes", "known_error": "In our only test on a metal, Sb, the slope was nearly twice the measured one, while in 14 insulators without moments, half of 62 measured slopes, all under 10 cm⁻¹ per GPa, were met within 0.4."}, "notes": ["A Grüneisen parameter is −d ln ν/d ln V, and a slope is that times the frequency over the bulk modulus, both at zero pressure and 0 K.", "In our tests, two codes' Grüneisen parameters differed by up to 0.15 for lines above 170 cm⁻¹, and mostly by up to 0.4 for those from 90 to 150, and none under 90 was compared.", "The k-points can move a metal's low modes far: in our tests a denser mesh raised one by half in one metal, and made a large imaginary one real in another."], "caution": "Some of these results are doubtful; see the notes after them.", "structure": {"cell": {"a": 4.711}, "sites": [["Zr", "4a", 0, 0, 0], ["C", "4b", 0.5, 0.5, 0.5]], "relaxed_in": "r²SCAN", "starting_structure": "a measured one from the Crystallography Open Database"}, "values": {"highest_mode_slope_cm-1_per_GPa": 3.9, "highest_mode_gruneisen_parameter": 2.22, "least_gruneisen_parameter_of_modes_from_50_cm-1": 2.22, "modes": [{"frequency_cm-1": 406, "symmetry": "T1u", "allowed_in": "infrared", "gruneisen_parameter": 2.22, "slope_cm-1_per_GPa": 3.9, "kinetic_energy_and_motion": "C 88%"}], "bulk_modulus_GPa": 230}, "measured": ["Measured: bulk modulus 223 GPa (cubic, 293 K, polycrystal average from single-crystal data).", "Measured: bulk modulus 206 GPa (298 K)."], "ground_state": {"method": "r²SCAN", "program": "dft", "energy_above_hull_meV_per_atom": 0, "magnetic_order": "none"}, "notes_on_the_results": {"notes": ["If it's really a metal, free electrons largely hide the infrared lines.", "A separate calculation of its harmonic spectrum, by frozen waves, found no imaginary mode at its own wavevectors."]}, "run_times": {"this_property": ["r²SCAN relaxation in a fixed cell, 3 runs (2 atoms, 20×20×20 k-mesh, 1 step): 3 s each on 4 vCPUs (Intel Xeon), summing to 9 s.", "r²SCAN DFPT Γ-point phonons with their ground state, 3 runs (2 atoms, 20×20×20 k-mesh): 9 to 19 s each on 16 vCPUs, summing to 38 s.", "Together these used 11 vCPU-minutes."]}}